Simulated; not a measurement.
{"formula": "C16H14Cl2N4OZn", "space_group": "P-1", "property": "relaxed structure and formation energy", "method": {"name": "r²SCAN+rVV10", "program": "dft", "known_error": "On molecular and organic crystals with hydrogen in our tests, none with a Hubbard U, it put 14 formation energies 0.1 eV per atom below their measured enthalpies, and made volumes 5% too small, on average. Its competing phases and elements may have used any of our builds. Put on one zero, their energies agreed within 0.13 meV per atom in nine of ten, but about one magnetic run in fifty ended in another state."}, "notes": ["The hull is built from a list of measured and predicted phases of these elements, in the same method. Most of those were relaxed by a learned potential and then loosely by DFT, which in a few left the potential's cell as it was.", "The formation energy leaves out zero-point energy, which matters with so much hydrogen.", "The cohesive energy is relative to free atoms, and not to free molecules.", "An organic compound can lie far above the hull and still keep, since its bonds change only over high barriers.", "The groups are judged by their atoms' distances, and leave out bonds to metals.", "A label such as C1 counts that element's sites, in the structure's order.", "The formation energy is relative to hcp Zn, graphite, O₂ molecules, N₂ molecules, H₂ molecules and Cl₂ molecules.", "Our list of phases has no other structure of this formula, so none was compared.", "In a crystal of molecules, the gap in r²SCAN+rVV10 was typically 35 to 45% narrower than by G₀W₀ in our tests."], "values": {"formation_energy_eV_per_atom": -0.066, "energy_above_hull_meV_per_atom": 321, "cohesive_energy_eV_per_atom": 4.87, "band_gap_eV": 3.64, "gap_is_direct": true, "least_direct_gap_eV": 3.64, "density_g_per_cm3": 1.69, "volume_Å3_per_atom": 10.72, "magnetic_order": "none", "covalent_groups_of_non_metals_per_formula_unit": {"C16H14N4O": 1}, "dimensions_of_bonding": 0, "is_polar": false, "nearest_neighbours_Å": {"C–H": 1.07, "C–C": 1.2, "C–N": 1.34, "C–O": 1.36, "Zn–N": 2.04, "Zn–Cl": 2.21}, "neighbours": {"Zn": "2 N at 2.04 and 2.09 Å and 2 Cl at 2.21 and 2.25 Å [ZnN₂Cl₂, with angles of 90 to 126°]", "C1": "1 H at 1.07 Å and 1 C at 1.20 Å", "C2": "2 C at 1.20 and 1.45 Å (180° apart)", "C3": "2 H at 1.09 and 1.10 Å (107° apart), 1 O at 1.44 Å and 1 C at 1.45 Å (O–C–C 113°)", "C4, C5, C8, C9, C12 and C15": "1 H at 1.08 Å and 2 C at 1.38 to 1.40 Å (C–C–C 105 to 121°)", "C6, C7, C10 and C11": "1 H at 1.08 Å, 1 N at 1.34 to 1.35 Å and 1 C at 1.38 to 1.40 Å (N–C–C 107 to 111°)", "C13": "1 H at 1.09 Å, 2 N at 1.45 and 1.46 Å and 1 C at 1.51 Å", "C14": "3 C (1 at 1.39, 1 at 1.41 and 1 at 1.51 Å)", "C16": "1 O at 1.36 Å and 2 C at 1.39 and 1.41 Å", "O": "2 C at 1.36 and 1.44 Å (119° apart)", "N1 and N2": "1 C at 1.34 Å, 1 N at 1.35 to 1.36 Å (C–N–N 105 to 106°) and 1 Zn at 2.04 to 2.09 Å", "N3 and N4": "2 C at 1.35 to 1.46 Å and 1 N at 1.35 to 1.36 Å", "H1, H2, H3, H4, H5, H6, H7, H8, H9, H10, H11, H12, H13 and H14": "1 C at 1.07 to 1.10 Å", "Cl1 and Cl2": "1 Zn at 2.21 to 2.25 Å"}, "lowest_mixture_of_other_formulas": [{"formula": "C", "share_of_atoms": 0.421}, {"formula": "NH4Cl", "space_group": "P-43m", "share_of_atoms": 0.263, "formation_energy_eV_per_atom": -0.706, "structure_is_from": "the Materials Project"}, {"formula": "Zn2(NH3)2(NH2)3Cl", "space_group": "P2_12_12", "share_of_atoms": 0.175, "formation_energy_eV_per_atom": -0.512, "structure_is_from": "OQMD"}, {"formula": "NH3·H2O", "space_group": "Pbca", "share_of_atoms": 0.123, "formation_energy_eV_per_atom": -0.675}, {"formula": "ZnO", "space_group": "P6_3mc", "share_of_atoms": 0.018, "formation_energy_eV_per_atom": -1.665, "structure_is_from": "the Materials Project"}], "energy_above_that_mixture_meV_per_atom": 321}, "structure": {"cell": {"a": 8.149, "b": 8.918, "c": 11.729, "alpha": 96.39, "beta": 96.25, "gamma": 103.82}, "sites": [["Zn", "2i", 0.1792, 0.1468, 0.1441], ["C", "2i", 0.1003, 0.6415, 0.2618], ["C", "2i", 0.1612, 0.5842, 0.3389], ["C", "2i", 0.2351, 0.5156, 0.4321], ["C", "2i", 0.2362, 0.0366, 0.4979], ["C", "2i", 0.2976, 0.1611, 0.5861], ["C", "2i", 0.3109, 0.8678, 0.0548], ["C", "2i", 0.3146, 0.5947, 0.7853], ["C", "2i", 0.3183, 0.031, 0.4001], ["C", "2i", 0.3785, 0.4849, 0.8373], ["C", "2i", 0.4291, 0.0777, 0.8493], ["C", "2i", 0.4439, 0.4602, 0.1523], ["C", "2i", 0.4462, 0.275, 0.5811], ["C", "2i", 0.449, 0.8474, 0.7154], ["C", "2i", 0.4609, 0.1476, 0.3904], ["C", "2i", 0.463, 0.8213, 0.0611], ["C", "2i", 0.4707, 0.7328, 0.5158], ["O", "2i", 0.3232, 0.6299, 0.5291], ["N", "2i", 0.3227, 0.9884, 0.1365], ["N", "2i", 0.4011, 0.3262, 0.1958], ["N", "2i", 0.4496, 0.7056, 0.767], ["N", "2i", 0.4832, 0.0195, 0.1951], ["H", "2i", 0.0461, 0.6918, 0.193], ["H", "2i", 0.1355, 0.4364, 0.4673], ["H", "2i", 0.1239, 0.9455, 0.5037], ["H", "2i", 0.1859, 0.6024, 0.7593], ["H", "2i", 0.1937, 0.8223, -0.0041], ["H", "2i", 0.2302, 0.1702, 0.6603], ["H", "2i", 0.2692, 0.9347, 0.3308], ["H", "2i", 0.3194, 0.4464, 0.4002], ["H", "2i", 0.3059, 0.3807, 0.8648], ["H", "2i", 0.2965, 0.0635, 0.8169], ["H", "2i", 0.3143, 0.8437, 0.6922], ["H", "2i", 0.3446, 0.509, 0.1156], ["H", "2i", 0.4926, 0.7287, 0.0069], ["H", "2i", 0.4959, 0.3677, 0.6529], ["Cl", "2i", 0.0085, 0.8369, 0.7354], ["Cl", "2i", 0.1066, 0.1896, 0.9625]], "relaxed_in": "r²SCAN+rVV10", "before_relaxation": {"source": "a measured one from the Crystallography Open Database", "space_group": "P-1", "cell": {"a": 8.182, "b": 9.123, "c": 11.785, "alpha": 96.5, "beta": 95.64, "gamma": 103.38}, "sites": [["Zn", "2i", 0.1808, 0.1539, 0.144], ["C", "2i", 0.0989, 0.6469, 0.2724], ["C", "2i", 0.1597, 0.5909, 0.3457], ["C", "2i", 0.2351, 0.5194, 0.4364], ["C", "2i", 0.2428, 0.0441, 0.4997], ["C", "2i", 0.303, 0.1652, 0.5866], ["C", "2i", 0.3115, 0.8754, 0.0595], ["C", "2i", 0.3154, 0.5966, 0.7872], ["C", "2i", 0.3232, 0.0387, 0.4011], ["C", "2i", 0.3783, 0.49, 0.8385], ["C", "2i", 0.4305, 0.0726, 0.8483], ["C", "2i", 0.4466, 0.4578, 0.1513], ["C", "2i", 0.4485, 0.2766, 0.5803], ["C", "2i", 0.4481, 0.8429, 0.7167], ["C", "2i", 0.4625, 0.1528, 0.3898], ["C", "2i", 0.4617, 0.8278, 0.0655], ["C", "2i", 0.4703, 0.7306, 0.5172], ["O", "2i", 0.3244, 0.6288, 0.5328], ["N", "2i", 0.324, 0.9966, 0.1384], ["N", "2i", 0.4023, 0.3267, 0.1942], ["N", "2i", 0.4491, 0.7047, 0.7688], ["N", "2i", 0.4846, 0.0263, 0.1949], ["H", "2i", 0.052, 0.692, 0.22], ["H", "2i", 0.144, 0.451, 0.4703], ["H", "2i", 0.148, 0.968, 0.5075], ["H", "2i", 0.212, 0.603, 0.7681], ["H", "2i", 0.212, 0.838, 0.011], ["H", "2i", 0.244, 0.171, 0.6509], ["H", "2i", 0.284, 0.961, 0.3442], ["H", "2i", 0.313, 0.466, 0.4011], ["H", "2i", 0.319, 0.405, 0.8595], ["H", "2i", 0.322, 0.065, 0.8207], ["H", "2i", 0.335, 0.8399, 0.6975], ["H", "2i", 0.368, 0.495, 0.1177], ["H", "2i", 0.484, 0.748, 0.0213], ["H", "2i", 0.496, 0.356, 0.6395], ["Cl", "2i", 0.0075, 0.8335, 0.7353], ["Cl", "2i", 0.1091, 0.1914, 0.9626]]}}, "measured": ["Measured at an unlisted temperature: a = 8.182 Å, b = 9.123 Å, c = 11.785 Å, α = 96.50°, β = 95.64° and γ = 103.38° (Mohr et al., Dalton transactions, 2006; COD 7007894). The relaxed volume is 3.4% smaller. In the measured cell, the relaxed fractional coordinates put every atom but H within 0.14 Å of its measured place, and every H within 0.32 Å. A measured place of H is often rough, above all where it was found with X-rays, which hardly see H and put it too near the atom that it is bonded to."], "notes_on_the_results": {"notes": ["DFT reaches this structure both by itself and after a learned potential has taken the relaxation's first steps. No distortion of lower symmetry was looked for, except any that an order of spins or orbitals brings, so the crystal may be unstable against one.", "The strongest bonds, judged by their lengths, form separate ZnC₁₆ON₄H₁₄Cl₂ groups, and the shortest contact between those is H–H at 2.23 Å. Between atoms other than H it is C–Cl at 3.30 Å.", "No moments survive from a start with parallel spins.", "The band gap is direct, at the zone-boundary point k = (0.5, −0.5, 0). Here k is in the reciprocal axes of the conventional cell."]}, "run_times": {"relaxation_and_ground_state": ["The learned potential PET-MAD, first guess at the structure, which DFT may not use (76 atoms): 2.4 min on 4 vCPUs (AMD EPYC).", "r²SCAN+rVV10 single point, 2 runs (76 atoms, 12 k-points, spin-polarised): 11 to 14 s each on 16 vCPUs (AMD EPYC).", "r²SCAN+rVV10 relaxation, 3 runs (76 atoms): from 20 s (60 k-points, 2 steps) to 36 s (8 k-points, 16 steps) on 16 vCPUs, summing to 84 s.", "r²SCAN+rVV10 single point with band energies, 3 runs (76 atoms, 12 k-points): from 17 s (bands at 30 k-points) to 88 s (bands at 95 k-points) on 16 vCPUs, summing to 2.3 min.", "Together these used 76 vCPU-minutes."]}}